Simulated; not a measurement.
{"formula": "Y3Cu8Zn3", "space_group": "Immm", "property": "electric field gradients and quadrupole couplings", "method": {"name": "r²SCAN", "program": "dft", "known_error": "In our tests on 74 crystals, 83 quadrupole couplings of various elements lay typically 10% from the measured ones, and within 25% four times in five, though small ones can be far off."}, "notes": ["The gradients are for atoms at rest. Vzz is the tensor's principal value of largest size. A coupling is the size of eQVzz/h, for the isotope's tabulated quadrupole moment Q (Stone, IAEA, INDC(NDS)-0833, 2021). A site's number counts its element's sites in the structure's order."], "caution": "Some of these results are doubtful; see the notes after them.", "values": {"sites": {"Y1": {"Vzz_1e21_V_per_m2": 3.22, "asymmetry": 0.07}, "Y2": {"Vzz_1e21_V_per_m2": -5.29, "asymmetry": 0.88}, "Cu1": {"Vzz_1e21_V_per_m2": 3.49, "asymmetry": 0.79, "Vzz_axis": "at 80° to its shortest bond (to Zn)", "isotope": "63Cu", "quadrupole_coupling_size_MHz": 18.6, "highest_NQR_line_MHz": 10.2}, "Cu2": {"Vzz_1e21_V_per_m2": -2.79, "asymmetry": 0.47, "Vzz_axis": "at 38° to its shortest bond (to Zn)", "isotope": "63Cu", "quadrupole_coupling_size_MHz": 14.8, "highest_NQR_line_MHz": 7.68}, "Zn1": {"Vzz_1e21_V_per_m2": -2.65, "asymmetry": 0.55, "isotope": "67Zn", "quadrupole_coupling_size_MHz": 7.83, "highest_NQR_line_MHz": 2.23}, "Zn2": {"Vzz_1e21_V_per_m2": 4.9, "asymmetry": 0.46, "isotope": "67Zn", "quadrupole_coupling_size_MHz": 14.4, "highest_NQR_line_MHz": 4.17}}}, "structure": {"cell": {"a": 4.207, "b": 8.688, "c": 12.23}, "sites": [["Y", "2a", 0, 0, 0], ["Y", "4i", 0, 0, 0.2988], ["Cu", "8l", 0, 0.2818, 0.1266], ["Cu", "8l", 0, 0.3556, 0.3277], ["Zn", "2d", 0.5, 0, 0.5], ["Zn", "4h", 0, 0.2101, 0.5]], "relaxed_in": "r²SCAN", "starting_structure": "a calculated one from the Alexandria database"}, "ground_state": {"method": "r²SCAN", "program": "dft", "energy_above_hull_meV_per_atom": 34, "magnetic_order": "none"}, "notes_on_the_results": {"notes": ["By Löwdin's projections, Cu1's d orbitals hold 9.77 electrons, and dxy + dx²−y² − (dxz + dyz)/2 − dz² is +0.01, with z along the axis of Vzz; Cu2's d orbitals hold 9.75 electrons, and dxy + dx²−y² − (dxz + dyz)/2 − dz² is 0.00, with z along the axis of Vzz. These counts move charge from anions to cations, so they compare only between sites with like neighbours, and to about 0.03 electron. A positive imbalance makes Vzz more positive, but uneven p orbitals, which aren't counted, often outweigh it.", "At Y1, Y2, Zn1 and Zn2, a coarser mesh of k-points may change the gradient by up to a quarter, or by 0.04 × 10²¹ V/m² where it is small.", "Where the asymmetry is near 1, Vzz's sign and axis say little."]}, "run_times": {"this_property": ["r²SCAN single point with electric field gradients, 2 runs (14 atoms): 17 s (400 k-points) and 29 s (864 k-points) on 16 vCPUs (AMD EPYC).", "r²SCAN single point (14 atoms, 400 k-points): 22 s on 16 vCPUs (AMD EPYC).", "Together these used 18 vCPU-minutes."]}}